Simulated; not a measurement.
{"formula": "La3ZnSi2", "space_group": "Pnma", "property": "magnetic moments under pressure", "method": {"name": "r²SCAN, from cells of slightly less and more volume with the shape and atoms relaxed, at 0 K", "program": "dft", "known_error": "In our tests of r²SCAN on three strongly magnetic metals, the net moment's fall with pressure was within 12% of the measured one in two of them, but three times too small in YFe₂, and in 29 crystals whose d ln m/d ln V was 1 or more, another meta-GGA found no magnetic order in half, and typically differed by a factor of two in the rest."}, "notes": ["The remaining notes are on the crystal's structure and ground state.", "r²SCAN can give a metal moments that are too large, or that the real one lacks, and can choose the wrong order."], "values": {"log_moment_slope_with_log_volume": 1.98, "hydrostatic_bulk_modulus_GPa": 50.1}, "structure": {"cell": {"a": 12.232, "b": 4.31, "c": 12.124}, "sites": [["La", "4c", 0.0609, 0.25, 0.1161], ["La", "4c", 0.1945, 0.25, 0.797], ["La", "4c", 0.3786, 0.25, 0.0643], ["Zn", "4c", 0.1371, 0.25, 0.362], ["Si", "4c", 0.3022, 0.25, 0.4872], ["Si", "4c", 0.4635, 0.25, 0.8195]], "relaxed_in": "r²SCAN", "starting_structure": "a calculated one from the Alexandria database"}, "ground_state": {"method": "r²SCAN", "program": "dft", "energy_above_hull_meV_per_atom": 22, "magnetic_order": "ferromagnetic"}, "notes_on_the_results": {"notes": ["With 2% less and more volume (steps of 0.02 in ln V), and the shape and atoms relaxed, in the same magnetic order, the pressure changes by +1.02 and −0.98 GPa, which is a bulk modulus of 50.1 GPa. Each 1% of volume changes a by 0.16%, b by 0.26% and c by 0.58%.", "The integral of the spin density's size, which is 0.23 μB per atom, changes by −4.44% when squeezed and by +3.48% when stretched, so d ln m/d ln V is 1.98. The net moment changes by −0.019 and +0.014 μB per formula unit."]}, "run_times": {"this_property": ["r²SCAN relaxation in a fixed cell, 6 runs (24 atoms, 144 k-points, spin-polarised): from 86 s (3 steps) to 4.0 min (4 steps) on 16 vCPUs, summing to 17 min."]}}